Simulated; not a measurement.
{"material": "amorphous SiO₂/largely crystalline HfO₂ with an oxide layer of 75% Sc and 25% Ta", "family": "dipole layers between amorphous silica and largely crystalline hafnia", "design": {"dopant": "Ta", "codopant": "Sc", "share": 75}, "added_cations_1e14_per_cm2": {"Sc": 5.44, "Ta": 1.81}, "method": "Learned potentials made this structure. NEP89 quenched the two films, and PET-MAD relaxed them, and then, with every mass set to 25 u, melted the middle of the stack at 5000 K, held it at 3200 K for 4.5 ps, cooled it to 1400 K in 9 ps and then to 100 K, and relaxed it. r²SCAN at 500 eV (PAW, Γ point, dipole correction) then relaxed it for up to 12 steps, towards 0.12 eV/Å. Atoms tagged 0 stayed where the potentials put them, and those tagged 2 moved as one body. The undoped stacks' and crystalline oxides' values were calculated beforehand in the DFT code, with the same PAW files. A threshold shift is the vacuum step of a blank, which is the same stack with a layer of HfO₂, less this stack's.", "check_against_measurements": "This method missed its check: for six elements, differences between mean shifts were 0.32 V off, where 0.25 was allowed and predicting no change gives 0.44. That supports a large change's direction, and not its size. The other quantities are unchecked. Measured with Sc alone, in other stacks: −0.05 V for a whole film of its oxide, with fixed charge taken out (Adachi et al., ECS Transactions 11(4), 157, 2007).", "limits": "There is no silicon channel, gate metal or fixed charge, and the layer was put at the interface by hand. The potentials have no explicit long-range electrostatics. PET-MAD's energies favour large dipoles more than r²SCAN's do, so it probably exaggerates differences between layers. The slab's free faces can set its gap. The melt's height is fixed by an assumed volume for each oxide, which the added thickness mostly repeats.", "note": "This is one small glass. Its step scatters from glass to glass by 0.6 to 1.2 V, depending on the layer, so only the mean of many is a prediction. A state's shares are as the DFT code divides it among the atoms, and another division would give other shares.", "zero_of_the_shifts": "The blank only adds HfO₂ to HfO₂, which should shift nothing, yet its vacuum step lies 0.26 ± 0.05 V from that of the stack with no layer, for an unknown cause. So the zero of these shifts is unsure by about that much, and those from the blank were mostly more negative than the measured ones. This layer's mean shift is negative from the blank and positive from the stack with no layer, so the calculation doesn't show which way it moves a threshold.", "threshold_shift_of_all_cells_V": {"mean": -0.131, "standard_error": 0.081, "cells": 126, "mean_from_the_stack_with_no_layer": 0.129}, "r2SCAN": {"vacuum_step_hafnia_less_silica_eV": -2.701, "slab_gap_eV": 3.576, "highest_filled_state_shares": {"O": 0.95, "Si": 0.01, "Hf": 0.04, "Sc": 0.01, "Ta": 0.0}, "lowest_empty_state_shares": {"O": 0.34, "Si": 0.01, "Hf": 0.08, "Sc": 0.08, "Ta": 0.5}, "threshold_shift_V": 0.757, "largest_force_left_eV_per_angstrom": 0.112, "dopants": {"Sc": {"effective_coordination_number": 4.85, "oxygen_bond_angstrom": 2.068, "share_of_its_oxygens_on_Si": 0.37, "share_of_its_oxygens_on_Hf": 0.63}, "Ta": {"effective_coordination_number": 4.83, "oxygen_bond_angstrom": 1.937, "share_of_its_oxygens_on_Si": 0.11, "share_of_its_oxygens_on_Hf": 0.56}}, "Si_O_Si_bridges": 43, "oxygens_on_one_Si": 10, "O_O_bonds": 0}, "structure_from_the_learned_potentials": {"cell_angstrom": [10.5, 10.5, 29.0], "elements": "O O O O O Si Si O Si Si Si Si O O O O O O Si O O O Si O Si Si O Si Si O O O O O O Si O O O O Si O O O O Si Si Si O O O Si Si Si O O O O O O O Si O O O Si O O Si Si O O Hf Hf O Hf Hf O Hf O O O O O Hf O O O O Hf O O Hf Hf Hf Hf Hf O Hf O O Hf Hf O O O O O O O O Hf O O Hf O Hf O O O O O Hf O O Hf O O O O O Hf O O O O Hf O Hf O O O Hf O Sc O O O Sc Sc O O Sc Sc O O Ta O Ta O Sc O O O O O", "tags": "1110001010101101001111000100110001011100111010110101001111011100011100002121211222111211111221211111222121112222222222212111111221222111211212221111111111111111111111", "positions_angstrom": [[7.658, 0.611, 9.901], [1.313, 7.785, 9.801], [10.092, 8.673, 12.932], [3.056, 2.138, 5.252], [9.836, 2.84, 7.544], [6.588, 8.017, 8.501], [6.681, 6.085, 13.419], [6.633, 6.939, 7.297], [2.838, 8.258, 9.372], [5.746, 5.693, 6.809], [6.438, 3.67, 11.94], [9.728, 3.36, 5.99], [9.611, 9.44, 10.341], [4.817, 3.429, 12.008], [7.892, 8.933, 8.347], [9.846, 1.734, 15.309], [4.562, 0.267, 6.419], [6.863, 2.815, 7.484], [7.729, 6.238, 10.716], [0.08, 2.792, 12.198], [7.045, 2.173, 11.917], [6.684, 7.185, 9.897], [1.737, 2.535, 6.085], [1.404, 1.349, 7.162], [3.181, 6.99, 6.665], [0.37, 6.421, 9.853], [0.522, 5.616, 8.494], [4.098, 9.515, 7.286], [9.982, 9.9, 11.884], [4.128, 0.791, 11.278], [2.936, 9.624, 8.437], [5.341, 8.984, 8.175], [10.031, 4.957, 6.115], [0.818, 0.359, 11.796], [1.696, 6.51, 6.263], [0.97, 1.902, 11.187], [3.832, 8.653, 10.643], [2.296, 4.497, 13.011], [3.284, 7.019, 8.299], [5.412, 4.876, 8.17], [4.076, 2.373, 10.986], [0.417, 1.781, 9.665], [7.103, 4.695, 10.785], [1.871, 3.975, 6.854], [3.919, 3.605, 14.983], [6.883, 3.196, 5.89], [1.332, 5.684, 12.463], [2.628, 4.417, 14.602], [3.531, 8.483, 6.163], [2.466, 2.568, 10.966], [0.426, 2.668, 5.13], [4.536, 9.78, 11.693], [5.512, 3.273, 8.285], [0.095, 1.511, 8.117], [9.246, 6.496, 10.166], [7.722, 6.724, 12.292], [0.998, 5.405, 10.926], [10.396, 5.551, 13.315], [6.562, 4.777, 5.76], [6.186, 9.966, 11.689], [8.652, 0.246, 12.349], [8.671, 10.073, 9.169], [9.449, 0.382, 8.019], [4.343, 6.039, 6.084], [8.344, 2.953, 5.282], [7.329, 0.626, 11.493], [5.127, 2.686, 9.739], [4.084, 9.363, 13.172], [0.892, 5.282, 6.955], [4.426, 1.811, 6.043], [4.299, 2.592, 7.466], [5.72, 2.302, 5.194], [7.387, 1.837, 23.44], [0.465, 3.69, 19.634], [2.134, 0.694, 23.86], [0.299, 7.498, 19.781], [3.887, 1.844, 23.44], [7.97, 0.97, 17.887], [8.157, 2.429, 16.401], [2.131, 5.947, 23.868], [0.384, 3.097, 21.861], [9.134, 8.387, 23.809], [9.109, 4.317, 20.298], [2.54, 5.966, 15.096], [3.747, 5.556, 19.389], [5.639, 0.693, 23.863], [2.523, 8.519, 15.357], [7.622, 6.417, 17.429], [0.38, 8.254, 17.963], [7.842, 2.768, 19.723], [2.771, 0.878, 16.116], [0.382, 5.622, 22.053], [3.882, 7.097, 23.438], [1.787, 7.058, 16.715], [9.135, 9.755, 22.331], [7.05, 7.717, 19.825], [0.559, 0.507, 19.687], [5.253, 4.333, 20.198], [9.335, 5.262, 17.23], [4.02, 3.157, 18.032], [9.132, 5.945, 23.87], [0.384, 1.84, 23.441], [5.636, 9.758, 22.335], [5.785, 9.412, 20.234], [5.634, 5.949, 23.867], [1.97, 9.665, 20.281], [5.144, 7.085, 19.464], [2.255, 4.444, 20.26], [7.387, 0.372, 22.042], [5.634, 3.135, 23.815], [9.135, 3.132, 23.823], [2.134, 9.761, 22.331], [2.131, 8.388, 23.804], [0.383, 8.348, 21.851], [7.385, 7.094, 23.44], [0.383, 0.375, 22.045], [9.134, 4.504, 22.348], [7.394, 3.095, 21.862], [5.63, 8.39, 23.81], [4.061, 0.338, 19.071], [3.885, 8.349, 21.851], [1.87, 2.019, 19.666], [0.95, 1.915, 16.427], [3.166, 8.684, 17.771], [0.308, 0.428, 17.699], [4.031, 2.316, 19.766], [6.881, 4.465, 13.309], [7.389, 8.344, 21.853], [3.883, 5.621, 22.054], [7.971, 3.73, 17.974], [3.888, 0.375, 22.047], [5.634, 4.509, 22.345], [2.136, 3.135, 23.815], [0.169, 3.298, 17.652], [9.627, 1.904, 19.891], [2.435, 7.145, 19.911], [0.382, 7.096, 23.437], [0.296, 5.65, 18.678], [3.767, 8.804, 19.743], [9.133, 0.688, 23.861], [9.532, 9.584, 19.937], [7.386, 5.621, 22.054], [2.131, 4.508, 22.344], [3.886, 3.097, 21.858], [3.505, 7.544, 13.741], [1.989, 7.118, 12.633], [5.26, 0.28, 16.672], [8.858, 7.01, 19.9], [9.574, 7.235, 14.088], [9.207, 9.641, 17.748], [8.955, 4.188, 15.572], [1.335, 3.505, 15.142], [6.104, 0.198, 18.547], [4.58, 2.352, 16.273], [7.193, 8.861, 18.132], [6.07, 1.794, 19.748], [7.062, 7.823, 16.307], [8.535, 8.884, 15.907], [3.727, 9.693, 16.324], [10.389, 6.538, 15.977], [10.153, 3.529, 13.938], [7.497, 6.73, 14.722], [5.272, 8.303, 15.966], [3.024, 5.839, 17.614], [5.18, 6.532, 13.384], [6.44, 2.464, 15.686]]}, "structure_after_r2SCAN": {"cell_angstrom": [10.5, 10.5, 29.0], "elements": "O O O O O Si Si O Si Si Si Si O O O O O O Si O O O Si O Si Si O Si Si O O O O O O Si O O O O Si O O O O Si Si Si O O O Si Si Si O O O O O O O Si O O O Si O O Si Si O O Hf Hf O Hf Hf O Hf O O O O O Hf O O O O Hf O O Hf Hf Hf Hf Hf O Hf O O Hf Hf O O O O O O O O Hf O O Hf O Hf O O O O O Hf O O Hf O O O O O Hf O O O O Hf O Hf O O O Hf O Sc O O O Sc Sc O O Sc Sc O O Ta O Ta O Sc O O O O O", "tags": "1110001010101101001111000100110001011100111010110101001111011100011100002121211222111211111221211111222121112222222222212111111221222111211212221111111111111111111111", "positions_angstrom": [[7.667, 0.58, 9.918], [1.355, 7.809, 9.816], [10.246, 8.701, 12.877], [3.056, 2.138, 5.252], [9.836, 2.84, 7.544], [6.588, 8.017, 8.501], [6.89, 6.092, 13.394], [6.633, 6.939, 7.297], [2.878, 8.278, 9.401], [5.746, 5.693, 6.809], [6.552, 3.692, 11.917], [9.728, 3.36, 5.99], [9.667, 9.462, 10.315], [4.927, 3.49, 11.971], [7.892, 8.933, 8.347], [10.126, 1.759, 15.203], [4.562, 0.267, 6.419], [6.863, 2.815, 7.484], [7.781, 6.256, 10.666], [0.233, 2.848, 12.149], [7.12, 2.177, 11.919], [6.684, 7.187, 9.894], [1.737, 2.535, 6.085], [1.404, 1.349, 7.162], [3.181, 6.99, 6.665], [0.399, 6.453, 9.828], [0.522, 5.616, 8.494], [4.098, 9.515, 7.286], [10.072, 9.925, 11.844], [4.214, 0.857, 11.488], [2.936, 9.624, 8.437], [5.341, 8.984, 8.175], [10.031, 4.957, 6.115], [0.908, 0.385, 11.76], [1.696, 6.51, 6.263], [1.065, 1.917, 11.134], [3.854, 8.741, 10.73], [2.547, 4.59, 12.854], [3.284, 7.019, 8.299], [5.412, 4.876, 8.17], [4.17, 2.397, 11.001], [0.44, 1.793, 9.652], [7.193, 4.698, 10.74], [1.871, 3.975, 6.854], [4.199, 3.614, 14.82], [6.883, 3.196, 5.89], [1.478, 5.723, 12.391], [2.896, 4.407, 14.434], [3.531, 8.483, 6.163], [2.564, 2.559, 10.886], [0.426, 2.668, 5.13], [4.608, 9.828, 11.812], [5.512, 3.273, 8.285], [0.095, 1.511, 8.117], [9.279, 6.545, 10.104], [7.821, 6.752, 12.22], [1.04, 5.436, 10.891], [10.614, 5.581, 13.327], [6.562, 4.777, 5.76], [6.254, 9.972, 11.778], [8.744, 0.258, 12.339], [8.683, 10.065, 9.164], [9.449, 0.382, 8.019], [4.343, 6.039, 6.084], [8.344, 2.953, 5.282], [7.396, 0.626, 11.514], [5.19, 2.627, 9.729], [4.231, 9.414, 13.362], [0.892, 5.282, 6.955], [4.426, 1.811, 6.043], [4.299, 2.592, 7.466], [5.72, 2.302, 5.194], [7.874, 1.853, 23.275], [0.965, 3.701, 19.469], [2.621, 0.71, 23.694], [0.78, 7.543, 19.643], [4.373, 1.86, 23.274], [8.39, 1.008, 17.78], [8.485, 2.483, 16.313], [2.618, 5.963, 23.702], [0.87, 3.113, 21.696], [9.621, 8.403, 23.644], [9.611, 4.34, 20.118], [2.767, 5.928, 14.99], [4.258, 5.555, 19.176], [6.125, 0.709, 23.698], [2.742, 8.437, 15.312], [7.937, 6.463, 17.401], [0.835, 8.332, 17.848], [8.311, 2.752, 19.6], [3.114, 0.912, 15.823], [0.868, 5.638, 21.888], [4.368, 7.113, 23.272], [2.16, 7.022, 16.679], [9.621, 9.771, 22.166], [7.504, 7.742, 19.62], [1.028, 0.519, 19.52], [5.766, 4.369, 20.06], [9.685, 5.308, 17.233], [4.436, 3.242, 17.93], [9.618, 5.961, 23.705], [0.87, 1.856, 23.275], [6.122, 9.774, 22.169], [6.258, 9.433, 20.061], [6.12, 5.965, 23.702], [2.427, 9.66, 20.114], [5.605, 7.112, 19.3], [2.762, 4.466, 20.093], [7.873, 0.388, 21.877], [6.12, 3.152, 23.649], [9.622, 3.148, 23.658], [2.62, 9.777, 22.166], [2.617, 8.404, 23.638], [0.87, 8.364, 21.685], [7.871, 7.11, 23.274], [0.87, 0.391, 21.88], [9.62, 4.52, 22.183], [7.88, 3.111, 21.696], [6.117, 8.406, 23.644], [4.507, 0.417, 19.034], [4.371, 8.365, 21.686], [2.325, 2.031, 19.533], [1.295, 1.902, 16.225], [3.764, 8.89, 17.507], [0.714, 0.454, 17.545], [4.488, 2.358, 19.649], [7.058, 4.47, 13.275], [7.875, 8.36, 21.688], [4.37, 5.638, 21.889], [8.332, 3.758, 17.898], [4.374, 0.391, 21.882], [6.121, 4.526, 22.18], [2.622, 3.151, 23.65], [0.614, 3.302, 17.509], [10.112, 1.915, 19.755], [2.906, 7.175, 19.645], [0.869, 7.112, 23.272], [0.831, 5.691, 18.511], [4.22, 8.843, 19.494], [9.619, 0.705, 23.696], [9.986, 9.611, 19.803], [7.873, 5.637, 21.888], [2.618, 4.524, 22.178], [4.372, 3.113, 21.692], [3.639, 7.447, 13.677], [2.109, 7.174, 12.558], [5.529, 0.36, 16.561], [9.332, 7.034, 19.666], [9.883, 7.314, 14.149], [9.64, 9.658, 17.595], [9.28, 4.248, 15.562], [1.615, 3.488, 14.947], [6.496, 0.249, 18.391], [4.906, 2.409, 16.141], [7.615, 8.936, 17.956], [6.522, 1.833, 19.618], [7.439, 7.839, 16.197], [8.988, 8.798, 15.758], [4.15, 9.724, 15.862], [10.713, 6.548, 15.972], [10.35, 3.584, 13.883], [7.8, 6.673, 14.667], [5.726, 8.403, 15.705], [3.629, 5.925, 17.394], [5.385, 6.542, 13.402], [6.775, 2.491, 15.583]]}, "run_times": ["melt and quench of 2 cells with the learned potential PET-MAD, 64 runs (166 atoms): 2,144 to 5,477 s each on 4 vCPUs (AMD EPYC, Intel Xeon).", "r²SCAN relaxation, 127 runs (166 atoms): 121 to 1,001 s each on 16 vCPUs (AMD EPYC, Intel Xeon).", "HSE06 single point, 4 runs (166 atoms): 422 to 528 s each on 16 vCPUs (AMD EPYC)."]}